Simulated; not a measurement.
{"formula": "FrCuCm2S4", "space_group": "Cmcm", "property": "band gap", "method": {"name": "HSE06, without phonons or spin–orbit coupling, but for the values that name the coupling", "program": "dft", "known_error": "We have no test on such magnets, and in our tests on four magnetic dioxides of actinides HSE06 missed the measured gap by 0.3 eV on average."}, "notes": ["That is with the moments along c, and is only an estimate, since a magnet's band edges may be other states in the two methods.", "Coordinates of k are in the reciprocal axes of the conventional cell.", "The remaining notes are on the crystal's structure and ground state.", "Nearly all the compounds of Cm and Fr from which the hull is built are copies of like elements' compounds, so a missing competing phase is likelier than usual.", "r²SCAN+rVV10 can choose the wrong magnetic order, or give one to a crystal that really has none."], "structure": {"cell": {"a": 4.054, "b": 14.336, "c": 13.963}, "sites": [["Fr", "4c", 0, 0.1031, 0.25], ["Cu", "4c", 0, 0.8295, 0.25], ["Cm", "8f", 0, 0.3661, 0.0595], ["S", "4a", 0, 0, 0], ["S", "4c", 0, 0.4124, 0.25], ["S", "8f", 0, 0.2555, 0.6072]], "relaxed_in": "r²SCAN+rVV10", "starting_structure": "a guess, made by putting other elements into another crystal's structure, with its cell estimated from like compounds, by learned potentials and a fit to DFT's volumes"}, "values": {"band_gap_eV": 1.92, "gap_type": "indirect", "valence_top_at": "zone-boundary point k = (0, 1, 0.5)", "conduction_bottom_at": "zone-boundary point k = (0, 1, 0)", "least_direct_gap_eV": 1.96, "least_direct_gap_at": "zone-boundary point k = (0, 1, 0)", "band_gap_with_spin_orbit_eV": 1.9}, "ground_state": {"method": "r²SCAN+rVV10", "program": "dft", "energy_above_hull_meV_per_atom": 0, "band_gap_eV": 1.23, "band_gap_with_spin_orbit_eV": 1.21, "magnetic_order": "antiferromagnetic"}, "notes_on_the_results": {"notes": ["At their nearest, the two edges' k-points lie 0.22 Å⁻¹ apart.", "The gap with spin–orbit coupling is HSE06's, less the 0.02 eV that the coupling takes from the gap in r²SCAN+rVV10 on this structure."]}, "run_times": {"this_property": ["HSE06 single point with band energies (16 atoms, 12 k-points, bands at 3 k-points, spin-polarised): 3.3 min on 32 vCPUs (Intel Xeon)."]}}